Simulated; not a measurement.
{"series": "Loss of an alkene from OtBu in Ge(OtBu)Z3, in the gas", "what_changes": "the ligand Z, which stays", "about": "These values are gathered from the members' own records, and the series may have further members that aren't given here. A pair of members is compared in the methods that have both. The methods disagree on it if two put it in opposite orders, each by more than any stated margin, and it's otherwise too close to tell if one is within that margin. Signs are counted likewise. A percentage is null where the mean size is within the margin. Agreement between methods doesn't show that they're right.", "quantities": [{"quantity": "the reaction's enthalpy at 298 K, in kJ/mol", "methods_and_checks": ["Single points, in Gaussian bases, on PBE0-D3(BJ) structures, with shared vibrational and spin–orbit terms. CCSD(T) is in a triple-zeta basis, with MP2's correction to quadruple zeta. A member may never have been made. The check that follows covers only the members that are marked as within it. On 16 measured enthalpies of reductive elimination (of H2, CH4, SiH4 or a halogen, mostly from groups 13 and 14), ωB97M-V is off by a mean of 11 kJ/mol (3.7%), and passes the marks that were set beforehand."], "members": [{"member": "GeH3(OtBu) (Z = H)", "ωB97M-V": 59.9, "PBE0-D3(BJ)": 63.2, "r²SCAN-D4": 60.9, "ωB97M(2)": 62.0, "CCSD(T)": 58.5}, {"member": "GeMe3(OtBu) (Z = Me)", "ωB97M-V": 58.0, "PBE0-D3(BJ)": 60.2, "r²SCAN-D4": 57.5, "ωB97M(2)": 59.2, "CCSD(T)": 56.4}, {"member": "GeCl3(OtBu) (Z = Cl)", "ωB97M-V": 65.6, "PBE0-D3(BJ)": 68.6, "r²SCAN-D4": 65.6, "ωB97M(2)": 68.3, "CCSD(T)": 64.5}, {"member": "Ge(OtBu)4 (Z = OtBu, tert-butoxo)", "ωB97M-V": 69.4, "PBE0-D3(BJ)": 69.2, "r²SCAN-D4": 66.7, "ωB97M(2)": 69.3}], "agreement": {"margin": 4.0, "all methods": {"on_each_member's_sign": {"agree": 4, "disagree": 0}, "on_each_pair's_order": {"agree": 4, "disagree": 0, "too_close_to_tell": 2}}, "PBE0-D3(BJ) against ωB97M-V": {"on_each_member's_sign": {"agree": 4, "disagree": 0}, "on_each_pair's_order": {"agree": 4, "disagree": 0, "too_close_to_tell": 2}, "mean_difference": 2.08, "mean_absolute_difference_as_percent_of_the_mean_size": 3.4, "mean_absolute_difference_in_changes_between_members_as_percent_of_their_mean_size": 28.3}, "r²SCAN-D4 against ωB97M-V": {"on_each_member's_sign": {"agree": 4, "disagree": 0}, "on_each_pair's_order": {"agree": 4, "disagree": 0, "too_close_to_tell": 2}, "mean_difference": -0.55, "mean_absolute_difference_as_percent_of_the_mean_size": 1.7, "mean_absolute_difference_in_changes_between_members_as_percent_of_their_mean_size": 29.1}, "ωB97M(2) against ωB97M-V": {"on_each_member's_sign": {"agree": 4, "disagree": 0}, "on_each_pair's_order": {"agree": 4, "disagree": 0, "too_close_to_tell": 2}, "mean_difference": 1.47, "mean_absolute_difference_as_percent_of_the_mean_size": 2.4, "mean_absolute_difference_in_changes_between_members_as_percent_of_their_mean_size": 23.3}, "CCSD(T) against ωB97M-V": {"on_each_member's_sign": {"agree": 3, "disagree": 0}, "on_each_pair's_order": {"agree": 2, "disagree": 0, "too_close_to_tell": 1}, "mean_difference": -1.37, "mean_absolute_difference_as_percent_of_the_mean_size": 2.2, "mean_absolute_difference_in_changes_between_members_as_percent_of_their_mean_size": 6.6}}}, {"quantity": "the saddle point's enthalpy over the separate reactants at 298 K, in kJ/mol", "methods_and_checks": ["Single points, in Gaussian bases, on PBE0-D3(BJ) structures, with shared vibrational and spin–orbit terms. CCSD(T) is in a triple-zeta basis, with MP2's correction to quadruple zeta. A member may never have been made. The check that follows covers only the members that are marked as within it. A check on 9 measured activation energies (of β-hydride elimination from alkyls of B, Al and Ga, and of the decay of SiH4, Si2H6 and GeH4) missed its marks, as only 5 gave a saddle in PBE0. With ωB97M-V added for such saddles, 9 of the same cases give one, and ωB97M-V is off by a mean of 10 kJ/mol (6.3%), and most on Si2H6, whose saddle lies under its products. Its changes between like molecules are 83% off, and too few are clear for a verdict."], "members": [{"member": "GeH3(OtBu) (Z = H)", "ωB97M-V": 242.1, "PBE0-D3(BJ)": 231.9, "r²SCAN-D4": 215.8, "ωB97M(2)": 242.7, "CCSD(T)": 247.9}, {"member": "GeMe3(OtBu) (Z = Me)", "ωB97M-V": 247.0, "PBE0-D3(BJ)": 237.2, "r²SCAN-D4": 221.7, "ωB97M(2)": 246.4, "CCSD(T)": 250.6}, {"member": "GeCl3(OtBu) (Z = Cl)", "ωB97M-V": 197.4, "PBE0-D3(BJ)": 190.0, "r²SCAN-D4": 173.3, "ωB97M(2)": 199.9, "CCSD(T)": 207.6}, {"member": "Ge(OtBu)4 (Z = OtBu, tert-butoxo)", "ωB97M-V": 229.6, "PBE0-D3(BJ)": 221.2, "r²SCAN-D4": 204.8, "ωB97M(2)": 230.6}], "agreement": {"margin": 4.0, "all methods": {"on_each_member's_sign": {"agree": 4, "disagree": 0}, "on_each_pair's_order": {"agree": 5, "disagree": 0, "too_close_to_tell": 1}}, "PBE0-D3(BJ) against ωB97M-V": {"on_each_member's_sign": {"agree": 4, "disagree": 0}, "on_each_pair's_order": {"agree": 6, "disagree": 0}, "mean_difference": -8.95, "mean_absolute_difference_as_percent_of_the_mean_size": 3.9, "mean_absolute_difference_in_changes_between_members_as_percent_of_their_mean_size": 6.1}, "r²SCAN-D4 against ωB97M-V": {"on_each_member's_sign": {"agree": 4, "disagree": 0}, "on_each_pair's_order": {"agree": 6, "disagree": 0}, "mean_difference": -25.1, "mean_absolute_difference_as_percent_of_the_mean_size": 11.0, "mean_absolute_difference_in_changes_between_members_as_percent_of_their_mean_size": 4.4}, "ωB97M(2) against ωB97M-V": {"on_each_member's_sign": {"agree": 4, "disagree": 0}, "on_each_pair's_order": {"agree": 5, "disagree": 0, "too_close_to_tell": 1}, "mean_difference": 0.875, "mean_absolute_difference_as_percent_of_the_mean_size": 0.5, "mean_absolute_difference_in_changes_between_members_as_percent_of_their_mean_size": 6.0}, "CCSD(T) against ωB97M-V": {"on_each_member's_sign": {"agree": 3, "disagree": 0}, "on_each_pair's_order": {"agree": 2, "disagree": 0, "too_close_to_tell": 1}, "mean_difference": 6.53, "mean_absolute_difference_as_percent_of_the_mean_size": 2.9, "mean_absolute_difference_in_changes_between_members_as_percent_of_their_mean_size": 13.3}}}]}